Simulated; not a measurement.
{"formula": "La3Pd4Cu4", "space_group": "Immm", "property": "optical response and colour of a metal", "method": {"name": "r²SCAN", "program": "dft", "known_error": "In our tests on 21 metals, its reflectance near 633 nm missed the measured one by 4 percentage points in the median, but by 19 to 28 in copper, TiN and AuAl₂, and in an earlier test by 38 in VN."}, "notes": ["The spectrum is that of independent particles, without local fields or spin–orbit coupling. The free electrons' damping isn't calculated, but taken as 0.1 eV. The transitions between bands are smeared by 0.1 eV, and their lifetimes, which would smooth peaks and dips, are left out.", "A reflectance is a flat surface's at normal incidence, and the colour is that of its mirror reflection in daylight. They and ε are means over polarisations. The film is free-standing and has that mean ε, and the sunlight is AM1.5G. The sphere is far smaller than the wavelength, and a value for a range is a mean over photon energy. The dip is the lowest clear local minimum from 390 to 750 nm, and its place is only rough.", "r²SCAN puts the filled d bands of Cu too high, so any transitions from them begin too low, in a true metal by some tenths of an eV. r²SCAN misplaces the f levels of La, so the transitions from or to them are unreliable.", "The lowest plasmon is taken as the first energy at which ε₁ rises through zero with an ε₂ under 2, or under 5 if that zero is sharp. The strongest peak of energy loss can lie far higher. Over 8 eV ε₁ often grazes zero, so the plasmon can be many eV wide, and another zero could have counted. Its energy hasn't been tested against measurement."], "structure": {"cell": {"a": 4.22, "b": 7.03, "c": 14.53}, "sites": [["La", "2a", 0, 0, 0], ["La", "4j", 0.5, 0, 0.357], ["Pd", "8l", 0, 0.3027, 0.3354], ["Cu", "4h", 0, 0.1723, 0.5], ["Cu", "4i", 0, 0, 0.2105]], "relaxed_in": "r²SCAN", "starting_structure": "a calculated one from the Alexandria database"}, "values": {"unscreened_plasma_energy_of_free_electrons_eV": 3.33, "least_unscreened_plasma_energy_over_polarisations_eV": 2.66, "polarisation_of_plasmon_and_onset": "along a", "lowest_plasmon_eV": 9.66, "interband_onset_eV": null, "reflectance_percent": {"450 nm": 45, "550 nm": 50, "633 nm": 52, "650 nm": 52}, "permittivity_at_633_nm": {"ε1": -0.52, "ε2": 17}, "dip_in_reflectance": {"wavelength_nm": 440, "reflectance_percent": 45}, "interband_ε2": {"0.5 eV": 60, "0.75 eV": 48, "1 eV": 35, "1.25 eV": 23, "1.5 eV": 21, "2 eV": 17, "3 eV": 14, "5 eV": 6.5}, "plasmonic_quality_−ε1/ε2_at_633_nm": 0.03, "colour_CIELAB": {"L*": 76, "a*": 1, "b*": 5, "C*": 5}, "sunlight_absorbed_by_an_opaque_piece_percent": 44, "daylight_through_a_10_nm_film_percent": 29, "width_of_hyperbolic_range_eV": 0.0, "absorption_of_a_small_sphere_in_water_um2_per_um3": {"400 to 700 nm": 17, "700 to 1350 nm": 6.1}, "mean_interband_ε2_from_800_to_2500_nm": 36}, "ground_state": {"method": "r²SCAN", "program": "dft", "energy_above_hull_meV_per_atom": 93, "magnetic_order": "none"}, "notes_on_the_results": {"notes": ["The free electrons' plasma energy is 3.33 eV (3.7 along a, 3.5 along b and 2.7 along c). The plasmon is given for light polarised along a, where the crystal conducts best. That polarisation's ε₁ first rises through zero at 1.28 eV, but with an ε₂ of 19 that is too damped to count as a plasmon. The lowest zero that is sharp, or has little loss, is the plasmon at 9.66 eV.", "For light polarised along a, the ε₂ of the transitions between bands is already over 1 at 0.3 eV, the lowest energy that is looked at, so no onset is given. A clear window, in which it stays under 1 just above the plasmon, is looked for only where the plasmon lies under 5 eV.", "At 633 nm, by axis, ε is 1.5 + 20i along a, −3.2 + 17i along b and 0.12 + 16i along c. Depending on the polarisation, it reflects 52% along a, 55% along b and 50% along c, a contrast of 5 points.", "The absorption of a small sphere of it in water has no strong, clear peak between 0.5 and 5 eV, but rises to 81 μm² per μm³ by 5 eV. The sphere's plasmon needs ε₁ near −3.5 and a small ε₂.", "From 1.28 eV to 2.08 eV, ε₁ is negative for one polarisation and positive for another, and that is the widest of several such stretches. But to count as hyperbolic it has to be larger in size than ε₂ in both, and no such range is 0.05 eV wide. Within that stretch it comes nearest at 1.56 eV, where ε is 3.6 + 20i along a, −3.7 + 24i along b and −6.0 + 19i along c."]}, "run_times": {"this_property": ["r²SCAN single point with independent-particle optics (11 atoms, 288 k-points, 144-point k-mesh for the optics, 211 bands, k·p interpolation between the k-points): 4.5 min on 4 vCPUs (Intel Xeon)."]}}